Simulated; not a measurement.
{"formula": "SrY2Ni4Ga2", "space_group": "C2/m", "property": "optical response and colour of a metal", "method": {"name": "r²SCAN", "program": "dft", "known_error": "In our tests on 21 metals, its reflectance near 633 nm missed the measured one by 4 percentage points in the median, but by 19 to 28 in copper, TiN and AuAl₂, and in an earlier test by 38 in VN."}, "notes": ["The spectrum is that of independent particles, without local fields or spin–orbit coupling. The free electrons' damping isn't calculated, but taken as 0.1 eV. The transitions between bands are smeared by 0.1 eV, and their lifetimes, which would smooth peaks and dips, are left out.", "A reflectance is a flat surface's at normal incidence, and the colour is that of its mirror reflection in daylight. They and ε are means over polarisations. The film is free-standing and has that mean ε, and the sunlight is AM1.5G. The sphere is far smaller than the wavelength, and a value for a range is a mean over photon energy.", "The lowest plasmon is taken as the first energy at which ε₁ rises through zero with an ε₂ under 2, or under 5 if that zero is sharp. The strongest peak of energy loss can lie far higher. Over 8 eV ε₁ often grazes zero, so the plasmon can be many eV wide, and another zero could have counted. Its energy hasn't been tested against measurement."], "values": {"unscreened_plasma_energy_of_free_electrons_eV": 3.29, "least_unscreened_plasma_energy_over_polarisations_eV": 2.34, "polarisation_of_plasmon_and_onset": "in the direction in which the crystal conducts best", "lowest_plasmon_eV": 12.82, "interband_onset_eV": null, "reflectance_percent": {"450 nm": 52, "550 nm": 51, "633 nm": 53, "650 nm": 53}, "permittivity_at_633_nm": {"ε1": -2.4, "ε2": 14}, "interband_ε2": {"0.5 eV": 76, "0.75 eV": 49, "1 eV": 37, "1.25 eV": 24, "1.5 eV": 19, "2 eV": 14, "3 eV": 9.8, "5 eV": 5.5}, "plasmonic_quality_−ε1/ε2_at_633_nm": 0.17, "colour_CIELAB": {"L*": 77, "a*": 1, "b*": -1, "C*": 2}, "sunlight_absorbed_by_an_opaque_piece_percent": 40, "daylight_through_a_10_nm_film_percent": 31, "width_of_hyperbolic_range_eV": 0.0, "absorption_of_a_small_sphere_in_water_um2_per_um3": {"400 to 700 nm": 20, "700 to 1350 nm": 5.9}, "mean_interband_ε2_from_800_to_2500_nm": 38}, "structure": {"cell": {"a": 10.343, "b": 4.09, "c": 7.998, "beta": 99.28}, "sites": [["Sr", "2a", 0, 0, 0], ["Y", "4i", 0.3779, 0, 0.6159], ["Ni", "4i", 0.0904, 0, 0.6257], ["Ni", "4i", 0.2577, 0, 0.9109], ["Ga", "4i", 0.3179, 0, 0.224]], "relaxed_in": "r²SCAN", "starting_structure": "a calculated one from the Open Quantum Materials Database"}, "ground_state": {"method": "r²SCAN", "program": "dft", "energy_above_hull_meV_per_atom": 39, "magnetic_order": "none"}, "notes_on_the_results": {"notes": ["The free electrons' plasma energy is 3.29 eV (4.4 along b, 2.8 at 31° from c and 2.3 at 22° from a). The plasmon is given for light polarised in the direction in which the crystal conducts best. With the transitions between bands, the lowest plasmon lies at 12.82 eV, where that polarisation's ε₁ rises through zero and ε₂, with the free electrons' part, is 0.76.", "For light polarised in the direction in which the crystal conducts best, the ε₂ of the transitions between bands is already over 1 at 0.3 eV, the lowest energy that is looked at, so no onset is given. A clear window, in which it stays under 1 just above the plasmon, is looked for only where the plasmon lies under 5 eV.", "At 633 nm, by axis, ε is −6.1 + 12i along b, −2.5 + 18i at 29° from c and 1.6 + 13i at 20° from a. Depending on the polarisation, the reflectance runs from 45 to 58%, a contrast of 13 points.", "The absorption of a small sphere of it in water has no strong, clear peak between 0.5 and 5 eV, but rises to 77 μm² per μm³ by 5 eV. The sphere's plasmon needs ε₁ near −3.5 and a small ε₂.", "From 1.43 eV to 2.82 eV, ε₁ is negative for one polarisation and positive for another, and that is the widest of several such stretches. But to count as hyperbolic it has to be larger in size than ε₂ in both, and no such range is 0.05 eV wide. Within that stretch it comes nearest at 2.44 eV, where ε is −6.9 + 16i at 31° from c and 3.0 + 13i at 22° from a."]}, "run_times": {"this_property": ["r²SCAN single point with independent-particle optics (9 atoms, 432 k-points, 150 bands, k·p interpolation between the k-points): 68 s on 16 vCPUs (AMD EPYC)."]}}